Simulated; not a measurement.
{"formula": "Be2SeS", "space_group": "I-42d", "property": "point defect", "of": {"defect": "interstitial Be"}, "method": {"name": "HSE06 supercell at one k-point, with the atoms held where r²SCAN left them after a search in PBEsol, and corrected for its size", "program": "VASP 6.6.1, with our DFT code for the band gap and the permittivities, and pydefect 0.10.1 for the correction"}, "notes": ["Charges from +2 to 0 were calculated, in a supercell of 64 atoms whose images lie 10.0 Å apart. There, at one mean-value k-point, away from Γ, VASP relaxed seven defect structures with PBEsol, and then, with r²SCAN, the best at each charge that the defect held. A relaxation stops, often at its first step in the second functional, once it is predicted to gain under 4 meV more in the first or 8 meV in the second, and that gain is counted. One that runs out of steps may have up to 50 meV left. The size correction (after Kumagai and Oba) uses a static permittivity of 7.3.", "Only its likeliest places were calculated, so a lower one may have been missed. Only the nearest neighbours are listed, so longer bonds may be left out.", "The remaining notes are on the crystal's structure and ground state.", "The gap in r²SCAN is typically 20 to 30% too narrow, by our tests."], "caution": "Some of these results are doubtful; see the notes after them.", "values": {"host_band_gap_eV": 3.7, "stable_charges": [2, 0], "further_charges_may_be_stable": true, "transition_levels": [{"charges": "+2/0", "above_valence_band_eV": 2.8, "below_conduction_band_eV": 0.9}]}, "structure": {"cell": {"a": 5.015, "c": 10.022}, "sites": [["Be", "8d", 0.268, 0.25, 0.125], ["Se", "4a", 0, 0, 0], ["S", "4b", 0, 0, 0.5]], "relaxed_in": "r²SCAN", "starting_structure": "a calculated one from the Alexandria database"}, "ground_state": {"method": "r²SCAN", "program": "our DFT code", "energy_above_hull_meV_per_atom": 10, "magnetic_order": "none"}, "notes_on_the_results": {"notes": ["VASP then ran HSE06 on three of the defect's structures and on the perfect cell, with the atoms held. Those are the states that were stable in r²SCAN or might become so, and the hybrid hasn't tested any other charge. The valence-band top is the perfect cell's highest level, moved by r²SCAN's step from its k-point to the true top, and the gap of 3.7 eV is HSE06's by our DFT code.", "As the Fermi level rises through the gap, the defect's charge goes from +2 to 0. (+2/0) lies 2.80 eV above the valence-band top and 0.90 eV below the conduction-band bottom. It takes more than one electron at once, but there the charge +1 lies 0.08 eV higher, so near that a negative U isn't shown. No negative state was found to be stable in the gap.", "Counting from the valence-band top, the study from r²SCAN's energies, in the same gap, has (+2/0) at 2.84 eV.", "At a charge of +2, it has 2 S at 2.10 Å, 2 Se at 2.20 Å and 1 Be at 2.50 Å. At a charge of 0, it has 3 Be at 2.02 to 2.09 Å, 1 S at 2.14 Å and 2 Se at 2.21 to 2.29 Å.", "No run was made at a negative charge, since the search stops where PBEsol shows no level of the defect's own for more electrons, so such a state isn't ruled out.", "HSE06 often makes so wide a gap too narrow, by a few tenths of an eV or, in the widest, by over 2 eV, so levels may lie further from one edge or both than is given, and one just inside the true gap may be missed."], "on_the_method": {"known_error": "This sort of defect wasn't checked systematically, but donors' levels deeper than 0.1 eV were 0.3 eV from measured ones on average, and anion vacancies' 0.5 eV."}}, "run_times": {"this_property": ["Our DFT code, r²SCAN single point (8 atoms, 75 k-points): 5 s on 4 vCPUs (Intel Xeon).", "Our DFT code, HSE06 single point with band energies (8 atoms, 75 k-points, bands at 1 k-point): 10 s on 16 vCPUs (AMD EPYC).", "Our DFT code, r²SCAN single point with band energies (8 atoms, 147 k-points, bands at 4 k-points): 6 s on 4 vCPUs (Intel Xeon).", "Our DFT code, r²SCAN DFPT Γ-point phonons, permittivity and Born charges with their ground state (8 atoms, 75 k-points, further k-points of its own for the field's response): 25 s on 4 vCPUs (AMD EPYC).", "pydefect, finite-size charge corrections, 9 runs: 2 to 3 s each on 4 vCPUs, summing to 23 s.", "Its runs, timed or not, include those on the perfect crystal, and the semilocal search for the defect's structures."]}}